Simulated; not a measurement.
{"formula": "PrMoO4Br", "space_group": "P-1", "property": "electric field gradients and quadrupole couplings", "method": {"name": "r²SCAN", "program": "our DFT code", "known_error": "In our tests on 74 crystals, 83 quadrupole couplings of various elements lay typically 10% from the measured ones, and within 25% four times in five, though small ones can be far off."}, "notes": ["The gradients are for atoms at rest. Vzz is the tensor's principal value of largest size. A coupling is the size of eQVzz/h, for the isotope's tabulated quadrupole moment Q (Stone, IAEA, INDC(NDS)-0833, 2021). A site's number counts its element's sites in the structure's order.", "Any hyperfine field from the 4f moments of Pr is left out.", "The remaining notes are on the crystal's structure and ground state.", "The crystal lies 9 meV per atom above another structure of this formula, one built by analogy with a form of LaMoO₄Br, in space group Pc.", "A real form can lie above another if it is made at high pressure or temperature. DFT can also misrank two forms, as r²SCAN puts rutile above anatase, and hcp Co above bcc.", "Pr is calculated as trivalent, with its 4f electrons held in the core, so their moment and levels are left out. Its PAW file is pslibrary's, regenerated with an added f projector that was set by agreement with VASP.", "Pr's filled 4f level can really lie above the anions' bands, and narrow the gap greatly.", "The gap in r²SCAN is usually too narrow, unless a real 4f level lies inside it."], "caution": "Some of these results are doubtful; see the notes after them.", "structure": {"cell": {"a": 7.013, "b": 7.493, "c": 11.352, "alpha": 106.46, "beta": 106.72, "gamma": 92.34}, "sites": [["Pr", "2i", 0.1039, 0.3581, 0.2318], ["Pr", "2i", 0.1443, 0.1261, 0.7309], ["Mo", "2i", 0.2334, 0.82, 0.1341], ["Mo", "2i", 0.2742, 0.59, 0.6313], ["O", "2i", 0.1079, 0.0199, 0.1784], ["O", "2i", 0.1246, 0.6645, 0.1991], ["O", "2i", 0.1641, 0.7924, 0.6962], ["O", "2i", 0.1764, 0.7336, 0.9663], ["O", "2i", 0.1825, 0.5104, 0.4622], ["O", "2i", 0.1888, 0.4313, 0.7019], ["O", "2i", 0.4647, 0.3684, 0.3218], ["O", "2i", 0.4932, 0.8699, 0.2065], ["Br", "2i", 0.2451, 0.0373, 0.4818], ["Br", "2i", 0.3068, 0.2899, 0.0197]], "relaxed_in": "r²SCAN", "starting_structure": "a calculated one from the Materials Project"}, "values": {"sites": {"Pr1": {"Vzz_1e21_V_per_m2": null}, "Pr2": {"Vzz_1e21_V_per_m2": null}, "Mo1": {"Vzz_1e21_V_per_m2": 8.3, "asymmetry": 0.03, "isotope": "95Mo", "quadrupole_coupling_size_MHz": 4.42, "highest_NQR_line_MHz": 1.32}, "Mo2": {"Vzz_1e21_V_per_m2": 7.92, "asymmetry": 0.34, "isotope": "95Mo", "quadrupole_coupling_size_MHz": 4.21, "highest_NQR_line_MHz": 1.24}, "O1": {"Vzz_1e21_V_per_m2": -3.49, "asymmetry": 0.71, "isotope": "17O", "quadrupole_coupling_size_MHz": 2.16, "highest_NQR_line_MHz": 0.6}, "O2": {"Vzz_1e21_V_per_m2": -3.28, "asymmetry": 0.71, "isotope": "17O", "quadrupole_coupling_size_MHz": 2.03, "highest_NQR_line_MHz": 0.563}, "O3": {"Vzz_1e21_V_per_m2": 3.02, "asymmetry": 0.88, "isotope": "17O", "quadrupole_coupling_size_MHz": 1.87, "highest_NQR_line_MHz": 0.504}, "O4": {"Vzz_1e21_V_per_m2": -2.24, "asymmetry": 0.93, "isotope": "17O", "quadrupole_coupling_size_MHz": 1.39, "highest_NQR_line_MHz": 0.371}, "O5": {"Vzz_1e21_V_per_m2": -2.91, "asymmetry": 0.89, "isotope": "17O", "quadrupole_coupling_size_MHz": 1.8, "highest_NQR_line_MHz": 0.486}, "O6": {"Vzz_1e21_V_per_m2": -2.8, "asymmetry": 0.89, "isotope": "17O", "quadrupole_coupling_size_MHz": 1.73, "highest_NQR_line_MHz": 0.467}, "O7": {"Vzz_1e21_V_per_m2": -2.6, "asymmetry": 0.78, "isotope": "17O", "quadrupole_coupling_size_MHz": 1.61, "highest_NQR_line_MHz": 0.442}, "O8": {"Vzz_1e21_V_per_m2": -2.7, "asymmetry": 0.83, "isotope": "17O", "quadrupole_coupling_size_MHz": 1.67, "highest_NQR_line_MHz": 0.454}, "Br1": {"Vzz_1e21_V_per_m2": 7.66, "asymmetry": 0.66, "Vzz_axis": "at 35° to its shortest bond (to Pr)", "isotope": "79Br", "quadrupole_coupling_size_MHz": 57.2, "highest_NQR_line_MHz": 30.6}, "Br2": {"Vzz_1e21_V_per_m2": 11.0, "asymmetry": 0.19, "Vzz_axis": "at 22° to its shortest bond (to Pr)", "isotope": "79Br", "quadrupole_coupling_size_MHz": 81.8, "highest_NQR_line_MHz": 41.1}}}, "ground_state": {"method": "r²SCAN", "program": "our DFT code", "energy_above_hull_meV_per_atom": 9, "magnetic_order_without_4f_moments": "none"}, "notes_on_the_results": {"notes": ["In 10²¹ V/m², Vzz comes out as +8.13 (asymmetry 0.90) at Pr1 and +7.86 (asymmetry 0.91) at Pr2. That isn't given as a value, since the 4f electrons are frozen as a round shell, which leaves out their own gradient.", "By Löwdin's projections, Br1's p orbital along the axis of Vzz holds 1.76 electrons, and the two across it 1.86 each on average; Br2's p orbital along the axis of Vzz holds 1.74 electrons, and the two across it 1.88 each on average. These counts move charge from anions to cations, so they compare only between sites with like neighbours, and to about 0.03 electron. In our tests an imbalance of under 0.2 electron followed the gradient poorly.", "Where the asymmetry is near 1, Vzz's sign and axis say little."]}, "run_times": {"this_property": ["Our DFT code, r²SCAN single point with electric field gradients (28 atoms, 96 k-points): 31 s on 16 vCPUs (AMD EPYC).", "Our DFT code, r²SCAN single point (28 atoms, 96 k-points): 43 s on 16 vCPUs (AMD EPYC).", "Together these used 20 vCPU-minutes."]}}